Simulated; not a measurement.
{"formula": "La6SiSb2Te3", "space_group": "C2/m", "property": "plasma frequency and Fermi velocity", "method": {"name": "r²SCAN+rVV10", "program": "The DFT code and BoltzTraP2 26.3.1", "known_error": "In our tests on 28 metals, its plasma frequencies missed the measured ones by 13% in the median and were mostly too high, most of all in the magnets Fe and FeSn, at 1.7 and 2.6 times the measured."}, "notes": ["BoltzTraP2 interpolated the bands from 1102 irreducible k-points. The sums over the Fermi surface are at 300 K, without spin–orbit coupling. The plasma frequency is Drude's, unscreened. All electrons are taken to have one mean free path λ, which isn't calculated. Correlations that make electrons heavier are left out."], "values": {"plasma_frequency_eV": 3.21, "rms_fermi_velocity_1e5_m_per_s": 6.08, "resistivity_times_mean_free_path_1e-16_ohm_m2": 29.7, "lowest_plasma_frequency_eV": 3.09, "highest_plasma_frequency_eV": 3.35, "resistivity_times_mean_free_path_along_best_axis_1e-16_ohm_m2": 27.6, "resistivity_times_mean_free_path_along_worst_axis_1e-16_ohm_m2": 31.6}, "structure": {"cell": {"a": 19.926, "b": 4.551, "c": 9.17, "beta": 103.49}, "sites": [["La", "4i", 0.1573, 0, 0.0829], ["La", "4i", 0.1677, 0, 0.579], ["La", "4i", 0.4996, 0, 0.7715], ["Si", "2a", 0, 0, 0], ["Sb", "4i", 0.3335, 0, 0.6661], ["Te", "2c", 0, 0, 0.5], ["Te", "4i", 0.3305, 0, 0.1656]], "relaxed_in": "r²SCAN+rVV10", "starting_structure": "a calculated one from the Alexandria database"}, "ground_state": {"method": "r²SCAN+rVV10", "program": "dft", "energy_above_hull_meV_per_atom": 7, "magnetic_order": "none"}, "notes_on_the_results": {"notes": ["The plasma frequency is 3.35 eV along b, 3.16 at 13° from the normal to the bc plane and 3.09 at 13° from c, with a root mean square of 3.21. On their own k-mesh, these sums have 0.36 states per eV and atom at the Fermi level.", "The resistivity times λ is 27.6 × 10⁻¹⁶ Ω m² along b, 30.1 at 15° from the normal to the bc plane and 31.6 at 15° from c, with a harmonic mean of 29.7."]}, "run_times": {"this_property": ["r²SCAN+rVV10 single point with band energies, 7 runs (12 atoms, 135 k-points): from 18 s (bands at 58 k-points) to 80 s (bands at 1,102 k-points) on 16 vCPUs (AMD EPYC), summing to 4.9 min.", "BoltzTraP2, band interpolation and Boltzmann transport, 4 runs (12 atoms, 4 bands): from 3 s (58 irreducible k-points) to 5 s (1,102 irreducible k-points) on 4 vCPUs (AMD EPYC), summing to 15 s.", "Together these used 80 vCPU-minutes."]}}